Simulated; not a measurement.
{"formula": "V5W3O20", "space_group": "P-1", "property": "effective masses", "method": {"name": "r²SCAN+U without spin–orbit coupling or phonons, as the bare bands' conductivity masses, averaged over each edge's carriers at 300 K", "program": "The DFT code and BoltzTraP2 26.3.1"}, "notes": ["A carrier's mass is the harmonic mean over directions.", "The distance to the next band is the least at one k-point, among the states within 0.1 eV of the edge.", "A density-of-states mass is that of one band with both spins which would hold as many carriers.", "The moments are held in their order, which a real crystal may have lost at 300 K. Another order, even of nearly the same energy, can halve or double a heavy mass.", "Values are capped at 50 mₑ. A heavier mass is only rough, and the interpolation's noise can make it far too light.", "These masses can depend strongly on the U, and with the same U two codes differed by a quarter in one of our tests. Real carriers in such a crystal may hop as small polarons, which are left out.", "Coordinates of k are in the reciprocal axes of the conventional cell.", "The remaining notes are on the crystal's structure and ground state.", "r²SCAN+U can choose the wrong magnetic order, or give one to a crystal that really has none.", "A U can give moments to a compound with one d electron that really has none, as it does the metal SrVO₃, and VO₂, whose ions really pair."], "caution": "Some of these results are doubtful; see the notes after them.", "values": {"electron_mass_mₑ": "over 50", "electron_masses_by_direction_mₑ": {"at 6° from a": 26, "at 8° from the normal to the ab plane": "over 50", "at 8° from the normal to the ac plane": "over 50"}, "electron_density_of_states_mass_mₑ": 14, "effective_density_of_conduction_states_at_300_K_per_cm3": 1.4e+21, "conduction_bottom_at": "zone-boundary point k = (0.5, −0.5, 0)", "distance_to_the_next_conduction_band_of_its_spin_eV": 0.0, "distance_to_the_conduction_bottom_of_the_other_spin_eV": 0.03, "hole_mass_mₑ": 4.9, "hole_masses_by_direction_mₑ": {"at 3° from a": 2.4, "at 3° from b": 8.3, "at 4° from the normal to the ab plane": 12}, "hole_density_of_states_mass_mₑ": 2.6, "effective_density_of_valence_states_at_300_K_per_cm3": 1e+20, "valence_top_at": "Γ", "distance_to_the_next_valence_band_of_its_spin_eV": 0.01, "distance_to_the_valence_top_of_the_other_spin_eV": 1.28}, "structure": {"cell": {"a": 7.424, "b": 7.872, "c": 12.699, "alpha": 90.66, "beta": 107.17, "gamma": 90.1}, "sites": [["V", "2i", 0.1715, 0.2026, 0.3428], ["V", "2i", 0.1717, 0.1973, 0.8451], ["V", "2i", 0.1741, 0.7077, 0.3483], ["V", "2i", 0.1787, 0.7047, 0.8389], ["V", "2i", 0.3216, 0.7917, 0.6405], ["W", "2i", 0.3173, 0.787, 0.1406], ["W", "2i", 0.3216, 0.2839, 0.6432], ["W", "2i", 0.3201, 0.2884, 0.145], ["O", "2i", 0.0885, 0.2547, 0.1811], ["O", "2i", 0.097, 0.7489, 0.1829], ["O", "2i", 0.0986, 0.2448, 0.6842], ["O", "2i", 0.1027, 0.7476, 0.687], ["O", "2i", 0.1764, 0.5032, 0.8454], ["O", "2i", 0.1717, 0.9993, 0.3469], ["O", "2i", 0.1747, 0.9951, 0.8531], ["O", "2i", 0.1773, 0.5042, 0.3522], ["O", "2i", 0.2377, 0.7478, 0.9952], ["O", "2i", 0.2402, 0.2576, -0.0006], ["O", "2i", 0.2502, 0.2501, 0.4994], ["O", "2i", 0.2533, 0.7577, 0.505], ["O", "2i", 0.3175, 0.0092, 0.143], ["O", "2i", 0.3252, -0.0008, 0.6532], ["O", "2i", 0.3243, 0.5104, 0.1501], ["O", "2i", 0.3279, 0.5033, 0.6517], ["O", "2i", 0.413, 0.757, 0.3154], ["O", "2i", 0.4161, 0.7466, 0.8331], ["O", "2i", 0.4188, 0.247, 0.8229], ["O", "2i", 0.4151, 0.2466, 0.3113]], "relaxed_in": "r²SCAN+U (U = 1 eV on V and 3 eV on W)", "starting_structure": "a calculated one from the Materials Project"}, "ground_state": {"method": "r²SCAN+U", "program": "dft", "energy_above_hull_meV_per_atom": 25, "magnetic_order": "ferromagnetic", "kind_of_order_is_decided_in_this_method": false}, "notes_on_the_results": {"notes": ["The conduction band comes within 0.02 eV of its bottom at Γ too.", "Electrons, whose edge lies at the zone-boundary point k = (0.5, −0.5, 0): 25.8 mₑ at 6° from a, 89 at 8° from the normal to the ab plane and 110 at 8° from the normal to the ac plane, with a harmonic mean of 51. Their band comes within 0.02 eV of that edge at Γ, where the gap counts as direct. Their density-of-states mass, that of one band with both spins which would hold as many carriers as all their valleys do, is 14.4 mₑ. At the edge's own wavevector, the next band of its spin lies 0.02 eV higher. Among the states within 0.1 eV of the edge, that vertical distance falls to zero. The other spin's edge lies about 0.03 eV higher.", "HSE06 puts the conduction bottom at Γ, so the electrons' masses may differ from these.", "The gap of these bands, 0.68 eV, is well under HSE06's, 1.84, but HSE06 can overstate the gaps of such compounds, so either may be the nearer.", "The remaining notes are on the crystal's structure and ground state.", "The magnetic order is undecided, since the lowest states are too close to rank with confidence.", "The gap depends on the order: in r²SCAN+U and on the same k-points, another state, with opposed spins and no net moment, has a gap that is 0.10 eV wider."], "on_the_method": {"known_error": "We have no test on magnets or on bands as narrow as its electrons' and holes', whose masses depend strongly on the functional and the U, and whose real carriers often hop as small polarons."}}, "run_times": {"this_property": ["r²SCAN+U single point with band energies, 7 runs (56 atoms, 60 k-points, spin-polarised): from 68 s (bands at 1 k-point) to 5.5 min (bands at 160 k-points) on 16 vCPUs (AMD EPYC), summing to 26 min.", "BoltzTraP2, band interpolation and Boltzmann transport (56 atoms, 10 bands, 201 irreducible k-points): 3 s on 4 vCPUs (AMD EPYC).", "Together these used 6.9 vCPU-hours."]}}